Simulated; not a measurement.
{"formula": "K2BiScSe4", "space_group": "P2/m", "property": "Bader charges", "method": {"name": "r²SCAN+rVV10, with Bader's analysis of the density", "program": "our DFT code", "known_error": "In our tests on over 100 crystals, our DFT code's and VASP's mean charges of an element differed by 0.01 e in the median, and by about 0.3 e at most, in perchlorates, where our DFT code's match a calculation with all the electrons."}, "notes": ["Sites are numbered by element in the order of the structure's list, and are given only where an element's atoms differ by 0.05 e or more.", "A Bader charge is not an oxidation state: in a salt it's usually smaller, and in an alloy it also counts how the atoms share the space.", "Our own script averages the atoms' charges, and gives any maximum of the density on a bond between two like atoms of a non-metal or metalloid to those atoms.", "The values leave out spin–orbit coupling.", "The remaining notes are on the crystal's structure and ground state.", "Without spin–orbit coupling, the gap in r²SCAN+rVV10 of a compound of Pb, Bi or Po can be far wider than the real one, as it is in PbTe and Bi₂Te₃.", "With spin–orbit coupling a gap in r²SCAN+rVV10 is usually too narrow, so it needn't be nearer the real one than the gap without."], "values": {"mean_charges_e": {"K": 0.79, "Bi": 1.2, "Sc": 1.83, "Se": -1.15}, "charges_of_unlike_sites_e": {"Se1": -1.1, "Se2": -1.21}, "mean_basin_volumes_Å3": {"K": 21.3, "Bi": 23.2, "Sc": 11.3, "Se": 36.5}}, "structure": {"cell": {"a": 7.206, "b": 4.11, "c": 7.891, "beta": 107.21}, "sites": [["K", "1a", 0, 0, 0], ["K", "1e", 0.5, 0.5, 0], ["Bi", "1f", 0, 0.5, 0.5], ["Sc", "1g", 0.5, 0, 0.5], ["Se", "2m", 0.2546, 0, 0.709], ["Se", "2n", 0.2823, 0.5, 0.2997]], "relaxed_in": "r²SCAN+rVV10", "starting_structure": "a calculated one from the Alexandria database"}, "ground_state": {"method": "r²SCAN+rVV10", "program": "our DFT code", "energy_above_hull_meV_per_atom": 11, "magnetic_order": "none"}, "run_times": {"this_property": ["Our DFT code, r²SCAN+rVV10 single point with Bader charges (8 atoms, 168 k-points): 19 s on 4 vCPUs (Intel Xeon)."]}}